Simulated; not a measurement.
{"formula": "C6H5Cl2N", "space_group": "P2_1/c", "property": "refractive index and optical absorption", "method": {"name": "r²SCAN+rVV10 by independent particles, moved to HSE06's gap, without excitons, local fields, phonons or spin–orbit coupling", "program": "dft", "known_error": "In our tests on three crystals of molecules or rare-gas atoms the refractive index was 6 to 9% too high, partly because their relaxed cells are denser than the measured ones."}, "notes": ["Local fields, which are strong in a molecule or a molecular ion, would lower the index most along its bonds, and can halve the birefringence.", "The onsets rest on HSE06's gap, which is too narrow in such crystals, and leave out excitons, which lower a real edge and so take back much of that error, or reverse it. In our two tests, that gap lay 0.3 and 0.4 eV above the measured edge of absorption.", "Coordinates of k are in the reciprocal axes of the conventional cell.", "The remaining notes are on the crystal's structure and ground state.", "In a crystal of molecules, the gap in r²SCAN+rVV10 was typically 35 to 45% narrower than by G₀W₀ in our tests."], "structure": {"cell": {"a": 12.944, "b": 3.736, "c": 18.442, "beta": 134.95}, "sites": [["C", "4e", 0.1022, 0.1303, 0.1595], ["C", "4e", 0.1117, 0.0405, 0.2371], ["C", "4e", 0.2205, 0.2199, 0.6828], ["C", "4e", 0.2426, 0.1064, 0.3373], ["C", "4e", 0.3536, 0.154, 0.7841], ["C", "4e", 0.3621, 0.245, 0.8619], ["H", "4e", 0.002, 0.0826, 0.0802], ["H", "4e", 0.0202, 0.5796, 0.7195], ["H", "4e", 0.4631, 0.1998, 0.9411], ["H", "4e", 0.4516, 0.6356, 0.2523], ["H", "4e", 0.4467, 0.0798, 0.1221], ["N", "4e", 0.4729, 0.0214, 0.8066], ["Cl", "4e", 0.2043, 0.1038, 0.5839], ["Cl", "4e", 0.2573, -0.0015, 0.4363]], "relaxed_in": "r²SCAN+rVV10", "starting_structure": "a measured one from the Crystallography Open Database"}, "values": {"refractive_index_at_long_wavelengths": 1.83, "electronic_permittivity": 3.36, "refractive_index_at_589_nm": 1.89, "refractive_index_at_589_nm_by_polarisation": {"along b": 1.64, "nearly perpendicular to the bc plane": 1.91, "at 3° from c": 2.08}, "birefringence_at_long_wavelengths": 0.386, "birefringence_at_589_nm": 0.433, "abbe_number": 22, "onset_of_direct_absorption_at_1_per_μm_eV": 4.54, "onset_above_band_gap_eV": 0.08, "onset_of_direct_absorption_at_10_per_μm_eV": 4.55, "direct_absorption_at_589_nm_per_μm": 0, "efficiency_of_an_ideal_solar_cell_0.5_μm_thick_by_direct_absorption_percent": 0.0}, "ground_state": {"method": "r²SCAN+rVV10", "program": "dft", "energy_above_hull_meV_per_atom": 274, "magnetic_order": "none"}, "notes_on_the_results": {"notes": ["Every transition is moved up by 0.80 eV, which makes the least direct gap 4.54 eV, as in HSE06. The band gap in HSE06 is 4.46 eV, and without phonons nothing is absorbed between the two.", "The transition across r²SCAN+rVV10's least direct gap, at a point near k = (0.25, 0.43, 0.05), is weak: its Kane energy 2|p|²/m is 0.32 eV, as a mean over polarisations. Several states lie at each end, and the Kane energy is summed over those at one end. The first transition at that point whose mean Kane energy is 1 eV or more lies 0.12 eV higher. But absorption is strong just above that gap, so the transition across the least direct gap doesn't describe the edge.", "The polarisations' onsets lie close together: their spread, from where one reaches 1 per μm to where all do, is 0.04 eV.", "Up to 12 eV, the mean ε₂, smoothed by 0.1 eV, has 7 peaks, of which the lowest in energy and the most prominent are 4.7 at 5.2 eV, 4.9 at 5.6 eV, 2.7 at 9.6 eV and 3.8 at 11.2 eV."]}, "run_times": {"this_property": ["HSE06 single point with band energies (56 atoms, 10 k-points, bands at 8 k-points): 56 s on 16 vCPUs (Intel Xeon).", "r²SCAN+rVV10 single point with independent-particle optics (56 atoms, 36 k-points, 242 bands, k·p interpolation between the k-points): 45 s on 16 vCPUs (Intel Xeon).", "r²SCAN+rVV10 single point with independent-particle optics (56 atoms, 36 k-points, 1 k-point for the optics, 88 empty bands): 19 s on 16 vCPUs (AMD EPYC).", "Together these used 32 vCPU-minutes."]}}